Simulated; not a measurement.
{"formula": "Gd3NbO7", "space_group": "C222_1", "property": "lattice thermal conductivity", "of": {"temperature_K": 300}, "method": {"name": "the phonons' Boltzmann equation with three-phonon, four-phonon and isotope scattering but none by spins, and wave-like tunnelling between branches, on forces from r²SCAN", "program": "The DFT code, phono3py 4.13 and FourPhonon 1.3, with our own scripts for the force constants", "known_error": "In our test of r²SCAN near 300 K on 7 crystals with such strongly damped phonons, it was typically a factor of 1.4 from the measured value, and mostly too low. None of those was a metal or a magnet, or held hydrogen."}, "notes": ["The crystal is taken as perfectly ordered, and any mixing of its elements on one kind of site, as in a solid solution, would usually lower the conductivity, and greatly if their masses differ widely.", "The conductivity is a mean over directions, for the perfect lattice as it is at 0 K, whether or not that survives to this temperature.", "The force constants were fitted to the forces in 70 randomly displaced supercells, with Born charges found by perturbation theory with PBEsol, on the crystal as relaxed in that.", "The forces are those of the antiferromagnetic state that was calculated, at 0 K. Heat that the spins carry is left out, and so is their scattering of phonons. That scattering would lower the lattice's part, above all where the spins are disordered. In our test at 300 K, MnF₂, MnO and MnTe, and NiO and Fe₂O₃ with a U, came out at 0.7 to 1.4 times their measured conductivities, but Cr₂O₃ at 3.4 times.", "The strongest bonds set the cubic forces' share, which says little of a loosely held atom.", "The carriers' medians are weighted by the heat that each mode carries, and that of the free path needn't be the product of the other two. These medians follow whichever modes still carry the heat, so more scattering can raise them.", "Branches are counted from the lowest at each wavevector.", "The phonons' mesh has 250 wavevectors, and a listed mode's share of the heat is that of all its equivalent wavevectors together. The modes nearest Γ also stand for the longer waves that the mesh misses, so their shares, and those of the lowest frequencies, depend on the mesh. The four-phonon rates are sampled at random, so the lifetime and share of a mode that is scattered mostly that way can be far off.", "Tunnelling between branches is in the conductivity, and is left out of the shares of the heat and of the medians.", "The grains' walls are taken to scatter every phonon. The values by axis within one grain have the bulk crystal's tunnelling.", "An element's sites are numbered in the order in which the structure lists them.", "The heat capacity and the diffusivity too are the vibrations' alone.", "Wavevectors q are in the reciprocal axes of the conventional cell. After ≡ comes the shortest equivalent one.", "The remaining notes are on the crystal's structure and ground state.", "In a wide-gap oxide of Ti, V, Nb, Ta, Mo or W, the gap in r²SCAN is typically 0 to 15% below the measured edge of absorption, by our tests.", "r²SCAN can choose the wrong magnetic order, or give one to a crystal that really has none."], "caution": "Some of these results are doubtful; see the notes after them.", "structure": {"cell": {"a": 7.6, "b": 10.618, "c": 7.522}, "sites": [["Gd", "4a", 0.0347, 0, 0], ["Gd", "8c", 0.2325, 0.2685, 0.7593], ["Nb", "4a", 0.5023, 0, 0], ["O", "4b", 0, 0.1288, 0.25], ["O", "4b", 0, 0.5654, 0.25], ["O", "4b", 0, 0.8612, 0.25], ["O", "8c", 0.1763, 0.373, 0.0439], ["O", "8c", 0.2041, 0.3778, 0.4772]], "relaxed_in": "r²SCAN", "starting_structure": "a calculated one from the Materials Project"}, "values": {"conductivity_W_per_m_K": 2.2, "conductivity_by_axis_W_per_m_K": {"a": 1.6, "b": 2.0, "c": 3.0}, "isotopically_pure_conductivity_W_per_m_K": 2.2, "conductivity_in_100_nm_grains_W_per_m_K": 1.8, "conductivity_by_axis_within_one_100_nm_grain_W_per_m_K": {"a": 1.4, "b": 1.6, "c": 2.3}, "frequency_below_which_heat_is_carried_in_100_nm_grains_cm-1": {"50%": 64, "90%": 294}, "percent_of_heat_by_the_lowest_three_branches_in_100_nm_grains": 56, "lattice_thermal_diffusivity_mm2_per_s": 0.9, "isochoric_heat_capacity_MJ_per_m3_K": 2.42, "heat_carriers": {"median_free_path_nm": 13, "median_speed_km_per_s": 2.6, "median_lifetime_ps": 5.5, "percent_of_heat_capacity_that_carries_half_the_heat": 0.4}, "frequency_below_which_heat_is_carried_cm-1": {"50%": 53, "90%": 219}, "percent_of_heat_by_frequency_cm-1": {"0 to 50": 48, "50 to 100": 26, "100 to 150": 9, "150 to 200": 6, "200 to 250": 2, "250 to 300": 1, "300 to 350": 2, "350 to 400": 1, "over 400": 4}, "percent_of_heat_by_branch": {"1": 22, "2": 30, "3": 15, "4": 2, "5": 1, "6": 1, "7 to 66": 28}, "modes_that_carry_the_most_heat": [{"branch": 1, "at": "q = (0, 0, 1/5)", "equivalent_wavevectors": 2, "frequency_cm-1": 29, "speed_km_per_s": 3.1, "lifetime_ps": 56, "percent_of_heat": 7.9}, {"branch": 3, "at": "q = (0, 0, 1/5)", "equivalent_wavevectors": 2, "frequency_cm-1": 53, "speed_km_per_s": 5.4, "lifetime_ps": 12, "percent_of_heat": 5.3}, {"branch": 2, "at": "q = (1/5, 0, 0)", "equivalent_wavevectors": 2, "frequency_cm-1": 28, "speed_km_per_s": 3.0, "lifetime_ps": 38, "percent_of_heat": 4.9}, {"branch": 2, "at": "q = (0, 1/5, 0)", "equivalent_wavevectors": 2, "frequency_cm-1": 23, "speed_km_per_s": 3.5, "lifetime_ps": 43, "percent_of_heat": 4.7}, {"branch": 2, "at": "q = (1/5, 1/5, 0)", "equivalent_wavevectors": 4, "frequency_cm-1": 35, "speed_km_per_s": 2.9, "lifetime_ps": 21, "percent_of_heat": 3.8}, {"branch": 2, "at": "q = (0, 0, 1/5)", "equivalent_wavevectors": 2, "frequency_cm-1": 31, "speed_km_per_s": 3.4, "lifetime_ps": 22, "percent_of_heat": 3.7}, {"branch": 3, "at": "q = (0, 1/5, 0)", "equivalent_wavevectors": 2, "frequency_cm-1": 37, "speed_km_per_s": 5.7, "lifetime_ps": 11, "percent_of_heat": 3.3}, {"branch": 1, "at": "q = (0, 1/5, 1/5)", "equivalent_wavevectors": 4, "frequency_cm-1": 33, "speed_km_per_s": 2.6, "lifetime_ps": 19, "percent_of_heat": 3.0}], "heat_capacity_weighted_anharmonic_linewidth_percent_of_frequency": 4.2, "cubic_forces_at_classical_thermal_displacements_percent_of_harmonic": 14, "four_phonon_percent_of_heat_carrying_phonons_scattering": 25, "tunnelling_percent_of_conductivity": 28}, "ground_state": {"method": "r²SCAN", "program": "dft", "energy_above_hull_meV_per_atom": 0, "magnetic_order": "antiferromagnetic", "kind_of_order_is_decided_in_this_method": false}, "notes_on_the_results": {"notes": ["The conductivity would be 30% higher without four-phonon scattering, and unchanged in the relaxation-time approximation.", "Our own correction for the longest sound waves, which phono3py's mesh samples poorly, gives 14% of the conductivity.", "Tunnelling isn't calculated again for the mean values without four-phonon scattering, with one isotope of each element and in grains, but is held at 0.61 W/(m K).", "By the fitted force constants, the lowest optical mode at Γ is 71 cm⁻¹, with 72% of its kinetic energy on Gd (55% on Gd1 and 17% on Gd2) and 22% on O (20% on O4); and the lowest mode of the waves that double the cell, at the zone-boundary point q = (1, 0, 0) ≡ (0, 1, 0), is 31 cm⁻¹, with 63% of its kinetic energy on Gd (35% on Gd2 and 27% on Gd1) and 37% on O (26% on O4). Under 40 cm⁻¹ the fit can be off by tens of cm⁻¹, and can hide a weak instability.", "At 300 K its phonons are strongly damped. Heat then also shifts their frequencies, which is left out, and can change the value by a third or more.", "A separate calculation of its harmonic spectrum, by frozen waves, found no imaginary mode at its own wavevectors.", "The remaining notes are on the crystal's structure and ground state.", "The magnetic order is undecided, since the lowest states are too close to rank with confidence.", "The gap depends on the order: in r²SCAN and on the same k-points, another state, with a net moment of 7.0 μB per formula unit, has a gap that is 0.16 eV narrower."]}, "run_times": {"this_property": ["Drawing of randomly displaced supercells: 2 s on 4 vCPUs (AMD EPYC).", "r²SCAN single point, 74 runs (spin-polarised): from 18 s (66 atoms, 4 k-points) to 2.0 min (110 atoms, 2×2×2 k-mesh) on 16 vCPUs (AMD EPYC), summing to 56 min.", "PBEsol single point (22 atoms, 36 k-points, spin-polarised): 35 s on 4 vCPUs (AMD EPYC).", "PBEsol single point (22 atoms, 128 k-points, spin-polarised): 32 s on 16 vCPUs (AMD EPYC).", "PBEsol relaxation (22 atoms, 36 k-points, spin-polarised, 6 steps): 24 s on 16 vCPUs (AMD EPYC).", "PBEsol single point with band energies, 2 runs (22 atoms, 128 k-points, spin-polarised): 32 s (bands at 10 k-points) and 52 s (bands at 74 k-points) on 16 vCPUs (AMD EPYC).", "PBEsol DFPT permittivity and Born charges with their ground state (22 atoms, 60 k-points, 160-point k-mesh for the field's response in a reduced basis, spin-polarised): 6.3 min on 16 vCPUs (AMD EPYC).", "phono3py and FourPhonon, phonon Boltzmann transport with three-phonon scattering and randomly sampled four-phonon processes, after a fit of force constants to given forces (22 atoms, 250 three-phonon q-points): 4.6 min on 16 vCPUs (AMD EPYC).", "Together these used 19 vCPU-hours."]}}